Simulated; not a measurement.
{"formula": "(NH4)2Cu(PO3F)2·2H2O", "space_group": "C2/m", "property": "Bader charges", "method": {"name": "r²SCAN+U+rVV10 (U = 3 eV on Cu), with Bader's analysis of the density", "program": "our DFT code", "known_error": "In our tests on over 100 crystals, our DFT code's and VASP's mean charges of an element differed by 0.01 e in the median, and by about 0.3 e at most, in perchlorates, where our DFT code's match a calculation with all the electrons."}, "notes": ["Sites are numbered by element in the order of the structure's list, and are given only where an element's atoms differ by 0.05 e or more.", "A Bader charge is not an oxidation state: in a salt it's usually smaller, and in an alloy it also counts how the atoms share the space.", "Our own script averages the atoms' charges, and gives any maximum of the density on a bond between two like atoms of a non-metal or metalloid to those atoms.", "The remaining notes are on the crystal's structure and ground state.", "In our tests on ten oxides and oxychlorides of divalent Cu, the gap in r²SCAN with a U missed measured ones by 0.4 eV on average, and was from 1.0 too narrow to 0.4 too wide.", "r²SCAN+U+rVV10 can choose the wrong magnetic order, or give one to a crystal that really has none."], "values": {"mean_charges_e": {"N": -1.17, "H": 0.54, "Cu": 1.36, "P": 3.88, "O": -1.45, "F": -0.85}, "charges_of_unlike_sites_e": {"H1": 0.52, "H2": 0.53, "H3": 0.62, "H4": 0.49, "O1": -1.23, "O2": -1.54, "O3": -1.51}, "mean_basin_volumes_Å3": {"N": 14.6, "H": 2.4, "Cu": 8.8, "P": 2.9, "O": 15.6, "F": 16.4}}, "structure": {"cell": {"a": 13.253, "b": 5.183, "c": 7.374, "beta": 114.52}, "sites": [["N", "4i", 0.3325, 0, 0.2267], ["H", "4i", 0.2476, 0, 0.1775], ["H", "4i", 0.3689, 0, 0.3817], ["H", "8j", 0.0247, 0.1507, 0.3568], ["H", "8j", 0.1427, 0.3418, 0.8269], ["Cu", "2a", 0, 0, 0], ["P", "4i", 0.3667, 0, 0.7749], ["O", "4i", 0.0203, 0, 0.7063], ["O", "4i", 0.4285, 0, 0.6428], ["O", "8j", 0.1207, 0.2579, 0.1018], ["F", "4i", 0.2387, 0, 0.6276]], "relaxed_in": "r²SCAN+U+rVV10 (U = 3 eV on Cu)", "starting_structure": "a measured one from the Crystallography Open Database"}, "ground_state": {"method": "r²SCAN+U+rVV10", "program": "our DFT code", "energy_above_hull_meV_per_atom": 10, "magnetic_order": "antiferromagnetic"}, "run_times": {"this_property": ["Our DFT code, r²SCAN+U+rVV10 single point with Bader charges (54 atoms, 96 k-points, spin-polarised): 2.1 min on 16 vCPUs (AMD EPYC)."]}}